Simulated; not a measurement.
{"formula": "Sc2FeCo3", "space_group": "R-3m", "property": "relaxed structure and formation energy", "method": {"name": "r²SCAN", "program": "dft", "known_error": "On magnetic metals in our tests, it missed measured formation enthalpies by 0.08 eV per atom and volumes by 2% on average. Its competing phases and elements may have used any of our builds. Put on one zero, their energies agreed within 0.13 meV per atom in nine of ten, but about one magnetic run in fifty ended in another state."}, "notes": ["A learned potential took the relaxation's first steps, and DFT finished it. No distortion of lower symmetry was looked for, except any that an order of spins or orbitals brings, so the crystal may be unstable against one.", "The hull is built from a list of measured and predicted phases of these elements, in the same method. Most of those were relaxed by a learned potential and then loosely by DFT, which in a few left the potential's cell as it was.", "In our tests the cohesive energies of 22 transition metals missed by 0.4 eV per atom on average, and a compound carries its elements' errors in proportion.", "The states at the Fermi level are averaged over about 0.1 eV.", "The formation energy is relative to hcp Sc (ferromagnetic in r²SCAN, unlike the real metal; the moments lower that metal by about 40 meV per Sc atom), ferromagnetic bcc Fe and ferromagnetic fcc Co (lower in r²SCAN than its usual form).", "Our list of phases has no other structure of this formula, so none was compared.", "r²SCAN puts the magnetic metals Cr, Fe and Co too low in energy beside many of their compounds, so one that has been made can seem unstable, most of all where that element is among its competing phases. In our tests, the formation energies of CoSb, Co₂P, Zr₂Co, HfCo₂, FeGe, FeSi and Cr₃Si lay about 0.1 to 0.2 eV per atom above measured ones, but those of Pt's alloys with Cr or Fe (CrPt₃, FePt, FePt₃ and Fe₃Pt) lay about as far below.", "r²SCAN can give a metal moments that are too large, or that the real one lacks, and can choose the wrong order."], "values": {"formation_energy_eV_per_atom": -0.281, "energy_above_hull_meV_per_atom": 0, "cohesive_energy_eV_per_atom": 4.76, "band_gap_eV": 0.0, "states_at_fermi_level_per_eV_per_atom": 0.64, "unenhanced_sommerfeld_coefficient_mJ_per_K2_per_mol_of_atoms": 1.52, "density_g_per_cm3": 6.42, "volume_Å3_per_atom": 13.9, "magnetic_order": "ferromagnetic", "kind_of_order_is_decided_in_this_method": true, "net_moment_μB_per_formula_unit": 5.02, "dimensions_of_bonding": 3, "is_polar": false, "nearest_neighbours_Å": {"Fe–Co": 2.42, "Sc–Co": 2.81}, "neighbours": {"Sc": "9 Co (3 at 2.81 and 6 at 2.89 Å), 3 Fe at 2.91 Å and 4 Sc (1 at 2.96 and 3 at 3.02 Å)", "Fe": "6 Co at 2.42 Å and 6 Sc at 2.91 Å [icosahedron]", "Co": "2 Fe at 2.42 Å, 4 Co at 2.48 Å and 6 Sc (2 at 2.81 and 4 at 2.89 Å) [icosahedron]"}, "lowest_mixture_of_other_formulas": [{"formula": "ScCo2", "space_group": "Fd-3m", "share_of_atoms": 0.5, "formation_energy_eV_per_atom": -0.275, "structure_is_from": "the Materials Project"}, {"formula": "ScFeCo", "space_group": "Imma", "share_of_atoms": 0.5, "formation_energy_eV_per_atom": -0.274, "structure_is_by_analogy": true}], "energy_above_that_mixture_meV_per_atom": -7}, "structure": {"cell": {"a": 4.969, "c": 11.7}, "sites": [["Sc", "6c", 0, 0, 0.3735], ["Fe", "3a", 0, 0, 0], ["Co", "9d", 0.5, 0, 0.5]], "relaxed_in": "r²SCAN", "before_relaxation": {"source": "a calculated one from the Alexandria database", "space_group": "R-3m", "cell": {"a": 4.964, "c": 11.693}, "sites": [["Sc", "6c", 0, 0, 0.3738], ["Fe", "3a", 0, 0, 0], ["Co", "9d", 0.5, 0, 0.5]]}}, "notes_on_the_results": {"notes": ["The relaxed crystal is itself among the listed phases, one from Alexandria."]}, "run_times": {"relaxation_and_ground_state": ["The learned potential PET-OMat, first guess at the structure, which DFT may not use (6 atoms): 7 s on 4 vCPUs (AMD EPYC).", "r²SCAN single point, 2 runs (6 atoms, spin-polarised): 14 s (5×5×5 k-mesh) and 18 s (432 k-points, light settings) on 4 vCPUs (AMD EPYC).", "r²SCAN relaxation, 4 runs (spin-polarised): from 10 s (6 atoms, 8×8×8 k-mesh, 5 steps) to 43 s (12 atoms, 256 k-points, 7 steps) on 16 vCPUs (AMD EPYC), summing to 1.7 min.", "r²SCAN single point, 9 runs: from 8 s (6 atoms, 432 k-points, light settings) to 34 s (12 atoms, 242 k-points, spin-polarised, light settings) on 4 vCPUs (AMD EPYC), summing to 2.7 min.", "r²SCAN single point, 6 runs (12 atoms, spin-polarised): from 14 s (216 k-points, light settings) to 35 s (242 k-points, light settings) on 16 vCPUs (AMD EPYC), summing to 2.3 min.", "r²SCAN single point with band energies (6 atoms, 10×10×10 k-mesh, bands at 278 k-points, spin-polarised): 13 s on 16 vCPUs (AMD EPYC).", "Together these used 81 vCPU-minutes."]}}